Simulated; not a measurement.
{"material": "amorphous Hf₀.₈Y₀.₂O₁.₉ on Si₃Ge", "family": "amorphous insulators on silicon, germanium and other cubic channels", "design": {"channel": "Si3Ge", "host": "Hf", "guest": "Y", "share": 0.2, "nitrogen": 0}, "what": "one cell of amorphous Hf₀.₈Y₀.₂O₁.₉", "formula": "Hf24Y6O57", "method": "Quenched from the melt with the learned potential PET-MAD, which also gave the vibrations, and relaxed with its cell in r²SCAN (our DFT code). The gap with vibrations is from one snapshot, so its difference from the gap at rest is noisy. A gap is at Γ. It passes over one filled level for every 20 anions, and up to as many empty ones that are spread over fewer than ten atoms. The optical permittivity is from r²SCAN in VASP.", "check_against_measurements": {"summary": "This method failed its check, against internal photoemission from one group on 12 channels and photoemission from seven groups on silicon. Between channels, a change in the insulator's conduction edge over the channel's valence edge was 0.68 eV off (root mean square), where 0.5 was allowed and predicting no change gives 0.70. A change of insulator was 0.69 eV off for electrons, against 0.64, and 0.87 for holes, against 0.92. Without silica, both were about twice as far off as predicting no change. Against internal photoemission, the conduction edges of insulators other than silica lay 0.5 eV too low on silicon, on average, and 0.5 eV too high on germanium. Barriers for holes were 0.7 eV too high on average, and Al₂O₃'s and HfO₂'s on silicon 0.9 to 2.3 eV too high. Nine of the alloy channels weren't compared, SiGe among them. The channel's gap, which the barrier for electrons subtracts, is unchecked, as are the density, the permittivity and the bonds.", "properties": {}}, "caveats": ["By our own rule, a cell is partly crystallised if its cations' strongest Bragg peak is over half a perfect crystal's. Glassy ones have 0.15 to 0.4 of it, and some lie between.", "The hybrid's gaps of these glasses can miss those of real films by about 2 eV either way. Silica's is 9.9 eV against a measured 8.9 (Afanas'ev and Stesmans, 2000)."], "quench_ps": 14.1, "partly_crystallised": true, "density_g_cm3": 8.104, "optical_permittivity_zz": 3.981, "gap_ev": {"r2scan": 4.704, "hse06": 5.76, "dielectric_dependent_pbe0": 6.522, "dielectric_dependent_pbe0_with_vibrations": 6.227}, "cations": {"Hf": {"anions_around": 6.292, "median_bond_angstrom": 2.095}, "Y": {"anions_around": 6.5, "median_bond_angstrom": 2.3}}, "largest_force_left_ev_angstrom": 0.053, "structure_from_learned_potential": {"lattice_angstrom": [[10.538, 0.0, 0.0], [0.0, 10.538, 0.0], [0.0, 0.0, 10.538]], "sites_fractional": [["O", 0.7558, 0.3737, 0.184], ["O", 0.0488, 0.4957, 0.9452], ["O", 0.717, 0.4531, 0.4412], ["Hf", 0.8366, 0.5102, 0.2972], ["O", 0.9309, 0.3089, 0.3587], ["Hf", 0.3515, 0.6052, 0.6776], ["O", 0.2658, 0.9296, 0.9261], ["O", 0.2261, 0.9656, 0.6459], ["O", 0.7691, 0.265, 0.8142], ["Hf", 0.2121, 0.1389, 0.7447], ["O", 0.4591, 0.723, 0.5558], ["O", 0.4895, 0.8945, 0.0418], ["O", 0.918, 0.3313, 0.6152], ["Hf", 0.8791, 0.1926, 0.1984], ["O", 0.6743, 0.599, 0.2456], ["Hf", 0.9165, 0.1468, 0.7556], ["O", 0.8906, 0.6765, 0.3912], ["O", 0.0824, 0.4907, 0.4964], ["Hf", 0.3095, 0.1218, 0.3238], ["Hf", 0.272, 0.4705, 0.2577], ["O", 0.4592, 0.2157, 0.4123], ["O", 0.6116, 0.273, 0.6187], ["O", 0.4678, 0.4262, 0.2694], ["O", 0.8901, 0.0034, 0.1393], ["O", 0.511, 0.6161, 0.0071], ["Y", 0.7843, 0.8235, 0.7268], ["O", 0.0568, 0.8152, 0.1883], ["Hf", 0.5759, 0.2723, 0.2392], ["O", 0.4194, 0.1151, 0.6814], ["O", 0.06, 0.276, 0.8181], ["O", 0.0903, 0.5203, 0.2176], ["Hf", 0.7003, 0.6542, 0.0553], ["O", 0.3414, 0.6342, 0.3238], ["Hf", 0.1091, 0.3128, 0.001], ["O", 0.0626, 0.0301, 0.8372], ["O", 0.1208, 0.8029, 0.4465], ["O", 0.5998, 0.9321, 0.6597], ["O", 0.5424, 0.3465, 0.036], ["Y", 0.0856, 0.9799, 0.0542], ["O", 0.1711, 0.6707, 0.6688], ["O", 0.7893, 0.0131, 0.83], ["Y", 0.2527, 0.8122, 0.2868], ["Hf", 0.4172, 0.9085, 0.6012], ["Y", 0.6972, 0.9693, 0.0189], ["O", 0.2372, 0.2805, 0.6171], ["O", 0.7023, 0.1629, 0.1033], ["O", 0.1317, 0.1011, 0.3943], ["Hf", 0.045, 0.9698, 0.5018], ["Hf", 0.8788, 0.8285, 0.258], ["O", 0.7919, 0.108, 0.6099], ["Hf", 0.4267, 0.3033, 0.5819], ["Hf", 0.7241, 0.3256, 0.9881], ["Hf", 0.0682, 0.6417, 0.0666], ["O", 0.549, 0.0976, 0.9065], ["O", 0.0799, 0.18, 0.1365], ["Hf", 0.3918, 0.0611, 0.0141], ["O", 0.8916, 0.9489, 0.4013], ["Hf", 0.7689, 0.2744, 0.5034], ["Hf", 0.3795, 0.76, 0.9616], ["O", 0.0469, 0.7812, 0.9273], ["Y", 0.9112, 0.4607, 0.7888], ["Hf", 0.0186, 0.6595, 0.5402], ["Hf", 0.6253, 0.1105, 0.7303], ["Hf", 0.1458, 0.8395, 0.7782], ["O", 0.7189, 0.7776, 0.9106], ["O", 0.9861, 0.8567, 0.6571], ["O", 0.7195, 0.185, 0.3426], ["Hf", 0.4152, 0.4555, 0.9481], ["O", 0.8838, 0.6382, 0.1339], ["Y", 0.5312, 0.5823, 0.3956], ["O", 0.7573, 0.5069, 0.9337], ["O", 0.2667, 0.9957, 0.173], ["O", 0.2725, 0.4098, 0.0698], ["O", 0.8822, 0.6296, 0.6744], ["Hf", 0.0832, 0.2995, 0.4877], ["O", 0.3668, 0.7947, 0.7619], ["O", 0.9122, 0.287, 0.0266], ["O", 0.2301, 0.313, 0.3525], ["O", 0.4004, 0.4828, 0.5306], ["O", 0.3065, 0.5981, 0.8707], ["O", 0.4295, 0.4233, 0.7618], ["O", 0.7156, 0.8235, 0.1642], ["O", 0.0487, 0.1326, 0.6134], ["O", 0.3654, 0.9574, 0.4185], ["O", 0.2691, 0.1932, 0.9258], ["O", 0.2556, 0.709, 0.0927], ["O", 0.4369, 0.1585, 0.1733]]}, "structure_after_r2scan": {"lattice_angstrom": [[10.635, 0.22, 0.225], [0.22, 10.552, -0.106], [0.225, -0.106, 10.471]], "sites_fractional": [["O", 0.8402, 0.3646, 0.1674], ["O", 0.0578, 0.497, 0.9607], ["O", 0.7383, 0.4652, 0.4406], ["Hf", 0.8494, 0.5188, 0.2852], ["O", 0.9373, 0.2704, 0.3883], ["Hf", 0.3503, 0.6358, 0.661], ["O", 0.2558, 0.9006, 0.9344], ["O", 0.2419, 0.9586, 0.6686], ["O", 0.724, 0.248, 0.8229], ["Hf", 0.2218, 0.1462, 0.7427], ["O", 0.455, 0.7358, 0.5268], ["O", 0.4775, 0.8698, 0.0488], ["O", 0.9077, 0.3338, 0.6452], ["Hf", 0.8685, 0.166, 0.2262], ["O", 0.6753, 0.576, 0.2311], ["Hf", 0.9059, 0.1568, 0.7669], ["O", 0.8833, 0.6951, 0.3911], ["O", 0.0711, 0.4947, 0.5178], ["Hf", 0.3058, 0.1231, 0.3351], ["Hf", 0.258, 0.475, 0.2537], ["O", 0.4533, 0.2198, 0.4074], ["O", 0.6163, 0.2494, 0.6054], ["O", 0.4526, 0.4275, 0.2714], ["O", 0.88, 0.9886, 0.1144], ["O", 0.5179, 0.6041, 0.9983], ["Y", 0.7729, 0.8277, 0.7251], ["O", 0.0586, 0.8203, 0.1872], ["Hf", 0.5579, 0.2648, 0.2366], ["O", 0.4222, 0.1088, 0.6817], ["O", 0.1287, 0.313, 0.8002], ["O", 0.0707, 0.5291, 0.2329], ["Hf", 0.694, 0.6572, 0.051], ["O", 0.3131, 0.6274, 0.3502], ["Hf", 0.112, 0.3102, 0.9912], ["O", 0.0532, 0.0405, 0.8441], ["O", 0.0914, 0.8325, 0.4435], ["O", 0.6092, 0.9378, 0.6484], ["O", 0.5625, 0.3549, 0.0506], ["Y", 0.082, 0.987, 0.0542], ["O", 0.1696, 0.6959, 0.6605], ["O", 0.7801, 0.0149, 0.8258], ["Y", 0.2427, 0.8171, 0.2981], ["Hf", 0.4259, 0.9177, 0.5999], ["Y", 0.6886, 0.9697, 0.0231], ["O", 0.254, 0.2593, 0.5855], ["O", 0.7121, 0.1709, 0.1093], ["O", 0.13, 0.1003, 0.406], ["Hf", 0.9997, 0.004, 0.5013], ["Hf", 0.8717, 0.8356, 0.2475], ["O", 0.8294, 0.1036, 0.5931], ["Hf", 0.4357, 0.2998, 0.592], ["Hf", 0.7482, 0.3319, 0.9939], ["Hf", 0.07, 0.6499, 0.0718], ["O", 0.5327, 0.0758, 0.9168], ["O", 0.0391, 0.1867, 0.1246], ["Hf", 0.3774, 0.0355, 0.0238], ["O", 0.8847, 0.0003, 0.3544], ["Hf", 0.7759, 0.2886, 0.5102], ["Hf", 0.3804, 0.7415, 0.9546], ["O", 0.0416, 0.774, 0.9258], ["Y", 0.9453, 0.479, 0.7908], ["Hf", 0.0133, 0.6762, 0.5349], ["Hf", 0.6139, 0.1122, 0.746], ["Hf", 0.1172, 0.8587, 0.7759], ["O", 0.7146, 0.7842, 0.9136], ["O", 0.9705, 0.8748, 0.6539], ["O", 0.7062, 0.2152, 0.3457], ["Hf", 0.4245, 0.4347, 0.9475], ["O", 0.881, 0.6561, 0.1329], ["Y", 0.5261, 0.5786, 0.3879], ["O", 0.7747, 0.5115, 0.9363], ["O", 0.2529, 0.0007, 0.1832], ["O", 0.2751, 0.3974, 0.066], ["O", 0.8885, 0.6453, 0.6772], ["Hf", 0.0857, 0.3019, 0.5006], ["O", 0.4113, 0.7868, 0.7602], ["O", 0.928, 0.2836, 0.9204], ["O", 0.2149, 0.3176, 0.3433], ["O", 0.4373, 0.4863, 0.5638], ["O", 0.3363, 0.5762, 0.8432], ["O", 0.4374, 0.333, 0.7913], ["O", 0.7022, 0.8248, 0.1745], ["O", 0.0583, 0.1419, 0.6311], ["O", 0.3645, 0.9612, 0.4204], ["O", 0.2489, 0.1576, 0.9431], ["O", 0.2598, 0.6773, 0.0976], ["O", 0.437, 0.1426, 0.1737]]}, "run_times": ["r²SCAN and HSE06 on the channel's crystal in our DFT code (8 atoms): 120 s on 16 vCPUs (Intel Xeon).", "melt, quench and vibrations of the glass with PET-MAD, 6 runs (87 atoms): 1,227 to 1,283 s each on 4 vCPUs (AMD EPYC).", "r²SCAN relaxation of the glass in our DFT code, 6 runs (87 atoms): 89 to 566 s each on 16 vCPUs (AMD EPYC, Intel Xeon).", "levels of the glass in our DFT code, once with HSE06 and twice with dielectric-dependent PBE0, 6 runs (87 atoms): 328 to 394 s each on 16 vCPUs (AMD EPYC).", "melt and quench of the insulator on the channel with PET-MAD, 10 runs (220 atoms): 498 to 1,684 s each on 16 vCPUs (AMD EPYC, Intel Xeon).", "r²SCAN relaxation of the stack in our DFT code, 10 runs (220 atoms): 147 to 300 s each on 16 vCPUs (AMD EPYC, Intel Xeon)."]}